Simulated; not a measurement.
{"formula": "SrZrO3", "space_group": "Pnma", "property": "the band gap in LAK, TASK, mTASK or HLE17, semilocal stand-ins for a hybrid", "method": {"name": "a meta-GGA made for gaps, starting from the crystal as relaxed in r²SCAN", "program": "VASP 6.6.1", "settings": {"functional": "mTASK"}, "run_in": "mTASK", "in_general": "Each meta-GGA is self-consistent on the ground state's structure and magnetic order, without spin–orbit coupling. Against measured gaps, our mean signed errors for s–p semiconductors and for insulators over 4.5 eV were: TASK +0.1 and −0.5 eV, mTASK +0.4 and +0.5, LAK −0.2 and −2.4, HLE17 −0.3 and −1.7, and r²SCAN −0.6 and −2.5. All were low for oxides with empty d shells, and TASK averaged −0.7 in oxides and fluorides. VASP gives the levels, and our own scripts find the band edges. Any check in GPAW calls Libxc through a wrapper of our own for LAK and HLE17, and makes some of its PAW files afresh."}, "values": {"band_gap_in_mTASK_in_eV": 5.21, "excess_of_the_least_direct_gap_over_the_band_gap_in_mTASK_in_eV": 0.04}, "structure": {"cell": {"a": 5.839, "b": 8.209, "c": 5.794}, "sites": [["Sr", "4c", 0.0303, 0.25, 0.4933], ["Zr", "4a", 0, 0, 0], ["O", "4c", 0.4814, 0.25, 0.5744], ["O", "8d", 0.2147, 0.5393, 0.7145]], "relaxed_in": "r²SCAN", "starting_structure": "a measured one from the Crystallography Open Database"}, "notes_on_the_results": {"notes": ["Band gap in mTASK, by VASP, on the structure that r²SCAN gave: 5.21 eV, indirect, from a point near k = (0, 0.07, 0.15) to Γ. At their nearest, the two edges' k-points lie 0.17 Å⁻¹ apart. The least direct gap is 5.25 eV, at Γ. Here k is in the reciprocal axes of the conventional cell.", "Band gap in r²SCAN itself, by our DFT code in the ground state: 4.29 eV, indirect, from a point near k = (0, 0.08, 0.12) to Γ."]}, "run_times": {"this_calculation": ["VASP, mTASK ground state and band-edge search (20 atoms, 36 k-points): 5.8 min on 16 vCPUs (AMD EPYC)."]}}